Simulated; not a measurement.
{"formula": "HgS", "space_group": "F-43m", "property": "vacancy", "of": {"defect": "S vacancy", "charge": 0}, "method": {"name": "r²SCAN+rVV10 supercell, relaxed in a fixed cell", "program": "dft", "known_error": "In 25 pure metals the vacancy's energy was 0.3 eV from the measured one on average and up to 1.1 eV off; no alloy or metallic compound was checked, and of magnetic compounds only two oxides, whose O vacancies were 0.3 and 0.9 eV too high."}, "notes": ["The values leave out spin–orbit coupling.", "The remaining notes are on the crystal's structure and ground state.", "A real form can lie above another if it is made at high pressure or temperature. DFT can also misrank two forms, as r²SCAN puts rutile above anatase, and hcp Co above bcc."], "caution": "The crystal's structure or ground state is in some doubt; see the notes after the results.", "values": {"formation_energy_with_its_atom_put_in_its_element_eV": null, "element_as": null, "change_of_net_moment_muB": null}, "structure": {"cell": {"a": 5.895}, "sites": [["Hg", "4a", 0, 0, 0], ["S", "4c", 0.25, 0.25, 0.25]], "relaxed_in": "r²SCAN+rVV10", "starting_structure": "a measured one from the Crystallography Open Database"}, "ground_state": {"method": "r²SCAN+rVV10", "program": "dft", "energy_above_hull_meV_per_atom": 42, "magnetic_order": "none"}, "notes_on_the_results": {"notes": ["Its energy isn't settled. Of the 25 atoms over 5.9 Å away, it moves 1 by more than the 0.5 Å that is allowed. The largest such move is Hg's 0.83 Å, so the supercell may be too small for it, or the crystal unstable. In a supercell of 54 atoms that repeats every 12.5 Å, the calculation gave 1.44 eV for the vacancy, against orthorhombic S₈ (space group Fddd). A lone vacancy's energy in this crystal may be very different, so nothing here counts as a value. A learned potential (PET-OMat) gave DFT its first guess.", "The remaining notes are on the crystal's structure and ground state.", "The crystal lies 42 meV per atom above another structure of this formula, a measured one (COD 9012082) in space group P3_221.", "The ground state's bands, in r²SCAN+rVV10, touch or overlap only slightly, and that functional can close a real gap."]}, "run_times": {"this_property": ["The learned potential PET-OMat, relaxations of a supercell with a vacancy (53 atoms, 1 defect position): 37 s on 16 vCPUs (AMD EPYC).", "r²SCAN+rVV10 relaxation in a fixed cell, 4 runs (16 k-points): from 26 s (53 atoms, 4 steps) to 1.8 min (54 atoms, 7 steps) on 16 vCPUs, summing to 4.3 min.", "r²SCAN+rVV10 single point, 2 runs (2 atoms): 5 s (432 k-points) and 8 s (15×15×15 k-mesh) on 4 vCPUs (AMD EPYC).", "r²SCAN+rVV10 single point, 2 runs (53 atoms): 16 s (16 k-points) and 2.1 min (5×5×5 k-mesh) on 16 vCPUs (AMD EPYC).", "Together these used 2.0 vCPU-hours.", "Its runs, timed or not, include those on the perfect crystal, but not any shared ones behind its element's energy."]}}